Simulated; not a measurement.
{"formula": "NpGeBr6", "space_group": "C2/m", "property": "relaxed structure and formation energy", "method": {"name": "r²SCAN+rVV10", "program": "dft", "known_error": "On compounds of Pa to Cm in our tests, with or without rVV10, it missed over 50 measured formation enthalpies by 0.07 to 0.08 eV per atom and 147 volumes by 2.2% on average."}, "notes": ["A learned potential took the relaxation's first steps, and DFT finished it. No distortion of lower symmetry was looked for, except any that an order of spins or orbitals brings, so the crystal may be unstable against one.", "The values with spin–orbit coupling rest on a further run, with no atom moved and the spins started along c. All the others leave it out. With Pa to Cm we haven't tested the coupling's effect on the formation energy against measurement, and it can differ much between functionals and between programs.", "The hull is built from a list of measured and predicted phases of these elements, in the same method. Most of those were relaxed by a learned potential and then loosely by DFT, which in a few left the potential's cell as it was.", "In our tests the cohesive energies of Th to Cm missed by up to 1 eV per atom.", "A label such as Br1 counts that element's sites, in the structure's order.", "Our list of phases has no other structure of this formula, so none was compared.", "A partly filled 5f shell has several states in r²SCAN, and a calculation can end in one that is up to 0.1 eV per atom above the lowest, with another gap and another ranking of the magnetic orders.", "The moments on neptunium are the spins alone, without the orbital moment, which opposes the spin and is usually as large or larger. The real moments on neptunium, and their order, may be quite different, or they may vanish.", "Neptunium has no stable isotope, so this crystal is radioactive.", "Its gap is called direct or indirect in the zone of the magnetic cell, which is twice as large as the crystal's primitive cell and folds its bands. r²SCAN puts the filled 5f levels of neptunium too high and the empty ones too low, so the real gap may be much wider than r²SCAN's, as it was by 1.5 to 2 eV in our tests of three dioxides.", "r²SCAN+rVV10 can choose the wrong magnetic order, or give one to a crystal that really has none."], "values": {"formation_energy_eV_per_atom": -1.208, "energy_above_hull_meV_per_atom": 83, "cohesive_energy_eV_per_atom": 3.44, "band_gap_eV": 1.14, "gap_is_direct": false, "least_direct_gap_eV": 1.21, "density_g_per_cm3": 5.03, "volume_Å3_per_atom": 32.54, "magnetic_order": "antiferromagnetic", "kind_of_order_is_decided_in_this_method": true, "net_moment_μB_per_formula_unit": 0.0, "formation_energy_with_spin_orbit_eV_per_atom": -1.203, "band_gap_with_spin_orbit_eV": 1.17, "dimensions_of_bonding": 2, "is_polar": false, "nearest_neighbours_Å": {"Np–Br": 2.75, "Ge–Br": 2.78}, "neighbours": {"Np": "6 Br (2 at 2.75 and 4 at 2.77 Å) [NpBr₆ octahedron, angles 86 to 94°]", "Ge": "6 Br at 2.78 Å [GeBr₆ octahedron, angles 86 to 94°]", "Br1": "1 Np at 2.75 Å and 1 Ge at 2.78 Å", "Br2": "1 Np at 2.77 Å and 1 Ge at 2.78 Å"}, "lowest_mixture_of_other_formulas": [{"formula": "GeBr3", "space_group": "C2/m", "share_of_atoms": 0.5, "formation_energy_eV_per_atom": -0.631, "structure_is_by_analogy": true}, {"formula": "NpBr3", "space_group": "P6_3/m", "share_of_atoms": 0.5, "formation_energy_eV_per_atom": -1.952, "structure_is_from": "the Materials Project"}], "energy_above_that_mixture_meV_per_atom": 83}, "structure": {"cell": {"a": 6.865, "b": 11.579, "c": 6.859, "beta": 107.25}, "sites": [["Np", "2a", 0, 0, 0], ["Ge", "2d", 0, 0.5, 0.5], ["Br", "4i", 0.2509, 0, 0.7538], ["Br", "8j", 0.2478, 0.163, 0.2511]], "relaxed_in": "r²SCAN+rVV10", "before_relaxation": {"source": "a calculated one from the Alexandria database", "space_group": "C2/m", "cell": {"a": 6.965, "b": 13.098, "c": 6.954, "beta": 106.94}, "sites": [["Np", "2a", 0, 0, 0], ["Ge", "2d", 0, 0.5, 0.5], ["Br", "4i", 0.2492, 0, 0.7555], ["Br", "8j", 0.2466, 0.1439, 0.2497]]}}, "notes_on_the_results": {"notes": ["Through its 6 Br, Np shares edges with 2 Ge, and corners with 2 Ge. Through its 6 Br, Ge shares edges with 2 Np, and corners with 2 Np.", "The strongest bonds, judged by their lengths, form layers, and the shortest contact between those is Br–Br at 3.90 Å.", "The formation energy is relative to α-Np, diamond Ge and solid Br₂."]}, "run_times": {"relaxation_and_ground_state": ["The learned potential PET-OMat, first guess at the structure, which DFT may not use (8 atoms): 9 s on 4 vCPUs (AMD EPYC).", "r²SCAN+rVV10 single point, 5 runs (8 atoms): from 40 s (45 k-points, spin-polarised, light settings) to 1.7 min (36 k-points, spin-polarised) on 4 vCPUs (Intel Xeon), summing to 5.1 min.", "r²SCAN+rVV10 single point, 12 runs (spin-polarised): from 9 s (8 atoms, 96 k-points, light settings) to 61 s (8 atoms, 192 k-points) on 16 vCPUs, summing to 4.7 min.", "r²SCAN+rVV10 relaxation, 6 runs (spin-polarised): from 43 s (8 atoms, 180 k-points, 2 steps) to 3.6 min (16 atoms, 96 k-points, 2 steps) on 16 vCPUs, summing to 9.6 min.", "r²SCAN+rVV10 single point with band energies, 3 runs (16 atoms, spin-polarised): from 39 s (12 k-points, bands at 11 k-points) to 3.9 min (96 k-points, bands at 56 k-points) on 16 vCPUs, summing to 6.0 min.", "r²SCAN+rVV10+SOC single point with band energies (16 atoms, 12 k-points, bands at 11 k-points): 94 s on 16 vCPUs (AMD EPYC).", "Together these used 6.2 vCPU-hours."]}}